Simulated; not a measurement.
{"formula": "NiSe2", "space_group": "Pa-3", "property": "sound speeds, the Debye temperature, and rough estimates of the thermal conductivity", "method": {"name": "Christoffel's equation for sound, starting from the crystal as relaxed in OFR2", "program": "VASP 6.6.1", "run_in": "OFR2", "by_quantity": ["Debye temperature, longitudinal speed of sound, transverse speed of sound: OFR2, from the elastic constants"], "in_general": "The elastic constants, from strained cells in the ground state's own method, give the speeds and the Debye temperature. Cahill's model gives the conductivity of a glass, and Slack's formula a rough one for the crystal, with no scattering calculated and the anharmonicity guessed from Poisson's ratio. In our test on 51 measured crystals, with r²SCAN's elastic constants, Slack's was typically off by a factor of 2.6, either way. The ground state's own program gives the stresses. Our own scripts fit the elastic constants to them, and apply the published formulas."}, "structure": {"cell": {"a": 5.861}, "sites": [["Ni", "4a", 0, 0, 0], ["Se", "8c", 0.375, 0.375, 0.375]], "relaxed_in": "OFR2", "starting_structure": "a measured one from the Crystallography Open Database"}, "values": {"longitudinal_sound_speed_of_a_polycrystal_in_km/s": 4.87, "shear_sound_speed_of_a_polycrystal_in_km/s": 2.52, "Debye_mean_of_the_sound_speeds_in_km/s": 2.82, "highest_sound_speed_in_any_direction_in_km/s": 4.89, "lowest_sound_speed_in_any_direction_in_km/s": 2.5, "acoustic_impedance_of_a_polycrystal_in_MRayl": 34.8, "Debye_temperature_from_the_elastic_constants_in_K": 328, "least_lattice_thermal_conductivity_at_300_K_by_Cahill's_model_in_W/(m_K)": 0.77, "lattice_thermal_conductivity_at_300_K_by_Slack's_formula_in_W/(m_K)": null}, "notes_on_the_results": {"notes": ["Sound, from the elastic constants by VASP's OFR2: in a polycrystal 4.87 km/s lengthwise and 2.52 in shear, from a bulk modulus of 109 GPa, a shear modulus of 45.3 GPa and a density of 7.15 g/cm³. Its acoustic impedance is 34.8 MRayl.", "The three waves' speeds in km/s are 4.89, 2.50 and 2.50 along a. Over all directions they range from 2.50 to 4.89.", "Debye temperature: 328 K, from a mean speed of 2.82 km/s, which is over the single crystal's directions and weights the slowest waves most.", "Cahill's model gives 0.77 W/(m K) at 300 K for the conductivity that its lattice would have as a glass, which is roughly the least that it could have.", "In OFR2 it is a metal, whose electrons carry and scatter heat, so Slack's estimate is left out."]}, "run_times": {"this_calculation": ["The learned potential PET-OMat, finite-difference Hessian to precondition DFT's relaxation, 2 runs (12 atoms): 9 to 12 s each on 4 vCPUs (Intel Xeon).", "VASP, OFR2 relaxation in a fixed cell for the elastic constants, 2 runs (12 atoms, 10×10×10 k-mesh, 3 steps): 14 to 17 min each on 32 vCPUs (Intel Xeon).", "Together these used 17 vCPU-hours."]}}